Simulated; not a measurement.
{"formula": "Ba3Zn5In2O11", "space_group": "F-43m", "property": "vacancy", "of": {"defect": "Zn vacancy", "site": ["Zn", "16e", 0.4169, 0.4169, 0.4169], "charge": 0}, "method": {"name": "r²SCAN supercell, relaxed in a fixed cell", "program": "dft", "known_error": "In 25 pure metals the vacancy's energy was 0.3 eV from the measured one on average and up to 1.1 eV off, and five vacancies other than O's in compounds with a gap were 0.2 to 1.1 eV too low; no alloy or metallic compound was checked, and of magnetic compounds only two oxides, whose O vacancies were 0.3 and 0.9 eV too high."}, "notes": ["It is in a supercell of 84 atoms that repeats every 9.4 Å.", "In the compound the chemical potential of Zn is at most its element's, and wherever it is lower, the vacancy costs less by as much.", "Only the neutral defect was calculated, though in a crystal with a gap a charged one may cost less.", "An element's sites are numbered in the order in which the structure lists them.", "The remaining notes are on the crystal's structure and ground state.", "The gap of an oxide of Zn, Cd, In or tetravalent Sn in r²SCAN is often half the real one."], "caution": "Some of these results are doubtful; see the notes after them.", "values": {"formation_energy_with_its_atom_put_in_its_element_eV": 5.63, "the_same_with_no_atom_moved_eV": 6.07, "element_as": "hcp Zn (space group P6_3/mmc)", "change_of_net_moment_muB": 2.0}, "structure": {"cell": {"a": 13.357}, "sites": [["Ba", "24f", 0.2061, 0, 0], ["Zn", "16e", 0.4169, 0.4169, 0.4169], ["Zn", "24g", 0.0818, 0.25, 0.25], ["In", "16e", 0.6651, 0.6651, 0.6651], ["O", "4a", 0, 0, 0], ["O", "4b", 0.5, 0.5, 0.5], ["O", "16e", 0.1584, 0.1584, 0.1584], ["O", "16e", 0.8315, 0.8315, 0.8315], ["O", "48h", 0.1656, 0.1656, 0.5024]], "relaxed_in": "r²SCAN", "starting_structure": "a measured one from the Crystallography Open Database"}, "ground_state": {"method": "r²SCAN", "program": "dft", "energy_above_hull_meV_per_atom": 0, "magnetic_order": "none"}, "notes_on_the_results": {"notes": ["Of the sites that DFT relaxed, the cheapest is Zn1.", "Relaxing moves the nearest atoms: 4 O by between 0.10 Å inwards and 0.11 Å outwards.", "The crystal's gap in r²SCAN is 2.29 eV, and the vacancy leaves 2.0 empty states about 0.1 eV above the valence band.", "Many real oxides, nitrides and halides trap a hole on one or two anions beside a cation's vacancy, and a functional without exact exchange tends to spread it. So such a vacancy's empty levels may lie much deeper in the gap, and nothing here shows that it is a shallow acceptor.", "A learned potential (PET-OMat) gave DFT its first guesses, and found no other low minimum by pushing the atoms around this vacancy. Five further starting structures for DFT had a new bond between two of the vacancy's anions. Those gave no clearly lower form. Also relaxed: Zn2 from its first guess, 0.11 eV higher (its largest move is O's 0.38 Å); Zn1 from a starting structure with bonded anions, 0.40 eV higher (its largest move is O's 0.88 Å and its shortest new contact is O–O at 1.50 Å); Zn2 from a starting structure with bonded anions, 0.79 eV higher (its largest move is O's 1.02 Å and its shortest new contact is O–O at 1.51 Å); Zn2 from a starting structure with bonded anions, 0.94 eV higher; Zn1 from a starting structure with bonded anions, 1.02 eV higher; Zn2 from a starting structure with bonded anions, 1.12 eV higher."]}, "run_times": {"this_property": ["The learned potential PET-OMat, relaxations of a supercell with a vacancy (83 atoms, 2 defect positions): 88 s on 16 vCPUs (AMD EPYC).", "r²SCAN relaxation in a fixed cell, 6 runs (83 atoms, 4 k-points): from 21 s (5 steps) to 68 s (13 steps) on 16 vCPUs, summing to 3.8 min.", "r²SCAN relaxation in a fixed cell, 4 runs (83 atoms, 4 k-points): from 39 s (8 steps) to 3.2 min (spin-polarised, 5 steps) on 4 vCPUs, summing to 7.6 min.", "r²SCAN relaxation in a fixed cell, 2 runs (4 k-points): 5 s (84 atoms, 4 steps) and 6 s (83 atoms, spin-polarised, 5 steps) on one H100 GPU.", "r²SCAN single point, 23 runs: from 9 s (42 atoms, 2×2×2 k-mesh) to 18 min (83 atoms, 4 k-points, spin-polarised) on 4 vCPUs, summing to 75 min.", "r²SCAN single point, 5 runs (83 atoms, 4 k-points, spin-polarised): 24 to 54 s each on 16 vCPUs, summing to 2.7 min.", "Together these used 7.6 vCPU-hours and 11 s of an H100.", "Its runs, timed or not, include those on the perfect crystal, but not any shared ones behind its element's energy."]}}